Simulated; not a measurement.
{"formula": "V8CrMn2", "space_group": "C2/m", "property": "altermagnetism and spin splitting", "method": {"name": "r²SCAN", "program": "dft", "known_error": "Its classing of a given order agreed with a second analysis for all 137 antiferromagnets in our tests, so it is as sure as the calculated order and structure."}, "notes": ["The remaining notes are on the crystal's structure and ground state.", "r²SCAN puts the magnetic metals Cr, Fe and Co too low in energy beside many of their compounds, so one that has been made can seem unstable, most of all where that element is among its competing phases.", "r²SCAN can give a metal moments that are too large, or that the real one lacks, and can choose the wrong order."], "values": {"is_altermagnet": false, "largest_spin_moment_within_a_sphere_μB": 2.45}, "structure": {"cell": {"a": 14.989, "b": 2.952, "c": 6.655, "beta": 106.16}, "sites": [["V", "4i", 0.0914, 0, 0.4566], ["V", "4i", 0.183, 0, 0.9089], ["V", "4i", 0.3671, 0, 0.821], ["V", "4i", 0.4551, 0, 0.2668], ["Cr", "2a", 0, 0, 0], ["Mn", "4i", 0.2724, 0, 0.3636]], "relaxed_in": "r²SCAN", "starting_structure": "a calculated one from the Alexandria database"}, "ground_state": {"method": "r²SCAN", "program": "dft", "energy_above_hull_meV_per_atom": 48, "magnetic_order": "antiferromagnetic"}, "notes_on_the_results": {"notes": ["In the calculated order, spins are opposed in all of the V2–V2 pairs at 2.52 Å and in all of the Mn–V1 pairs at 2.53 Å. An element's sites are numbered as they come in the structure. The real crystal's pattern can be another.", "It isn't an altermagnet, since an inversion takes one spin's atoms to the other's, which makes the two spins' bands the same at every k-point. None of the orders that were searched is one."]}}